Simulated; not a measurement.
{"formula": "HoN", "space_group": "Fm-3m", "property": "a U for most anions' p and metals' d shells, and the gap", "method": {"name": "ACBN0, starting from the crystal as relaxed in r²SCAN", "program": "Octopus 16.4; Quantum ESPRESSO 7.5", "run_in": "PBEsol+U by ACBN0", "as_run": ["Octopus calculated a U, less its J, for each shell below, from its own orbitals and occupations by ACBN0, self-consistently in PBEsol, without spin or spin–orbit coupling and with no atom moved."], "by_quantity": ["band gap: PBEsol with ACBN0's U's"], "in_general": "ACBN0 gives most anions' p shells and most metals' filled or filling d shells a U, from their Hartree–Fock energy, self-consistently in PBEsol without spin–orbit coupling. Its orbitals aren't orthogonalised, which can change gaps by 1 eV. A magnet starts from its ground state's order, and its orbitals' states aren't searched. On 67 crystals, four magnetic, our tests missed measured gaps by 0.5 eV on average, and by up to 2.4. Octopus calculates the U's and the bands, and Quantum ESPRESSO checks the gap with the same U's. Our own scripts read the gaps from them.", "caveats": ["Our PAW files hold the 4f electrons of Ho in the core, as those of a trivalent ion, so its 4f moments and levels are left out unless a method treats that shell by name."]}, "notes": ["Octopus calculated a U, less its J, for each shell below, from its own orbitals and occupations by ACBN0, self-consistently in PBEsol, without spin or spin–orbit coupling and with no atom moved.", "Hubbard U: N 2p 5.97 eV. No other shell gets one. A state counts towards a U by its share on that shell, so the U is smaller, often by half, where the shell's band mixes with another.", "The band edges were sought on the k-mesh, and at the ground state's own edges and nearest valleys.", "The 4f electrons of Ho are held in the core, so their levels are left out of the gap.", "The pseudopotential of Ho was made with PBE."], "values": {"band_gap_by_ACBN0_in_eV": 1.02, "mean_U_of_the_most_electronegative_anion's_p_shell_by_ACBN0_in_eV": 6.0}, "structure": {"cell": {"a": 4.85}, "sites": [["Ho", "4a", 0, 0, 0], ["N", "4b", 0.5, 0.5, 0.5]], "relaxed_in": "r²SCAN", "starting_structure": "a measured one from the Crystallography Open Database"}, "notes_on_the_results": {"notes": ["Band gap: those U's give 1.02 eV (Quantum ESPRESSO, which checks it, gives 1.06 eV). It is indirect, and the least direct one is 1.60 eV. In plain PBEsol, on the same structure, there is no gap."]}, "run_times": {"this_calculation": ["Octopus, PBEsol ACBN0 self-consistent DFT+U ground state with a second run without U (2 atoms, 4×4×4 k-mesh, 20×20×20 real-space grid): 89 s on 16 vCPUs (Intel Xeon)."]}}